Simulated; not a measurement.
{"formula": "Cs2NaTlBr6", "space_group": "Fm-3m", "property": "orbital make-up of the electronic states", "method": {"name": "r²SCAN+rVV10, with Löwdin's projections of the states", "program": "our DFT code", "known_error": "In our tests on 61 crystals, our DFT code and VASP agreed within 0.05 eV on a centre and 1 point on a share nine times in ten, but another choice of orbitals often changes a share by 10 to 60% of itself, and typically moves a centre by 0.1 eV, or by 0.3 for an early metal's d and 0.7 for a metal's p."}, "notes": ["Our DFT code projects the states on free atoms' orbitals, made orthogonal by Löwdin's method, and our own script averages over energy, so counts and shares are approximate.", "A shell's centre is the mean energy of the middle 80% of its filled states, over all its element's atoms, and its marks are the means around their 10% and 90% points. Its count includes its share of the bonds, so a formally empty shell has one too.", "Energies are from the valence-band top, and states are counted down to −17 eV. A shell may have gaps between its marks, so its centre is a mean and needn't be a level. Weight in a distant band can pull a mark far out, and the centre too.", "The shares of the highest filled and the lowest empty state are means over any states that are degenerate with them. Those within 0.3 eV can differ, since a flatter band nearby can outweigh that state.", "The rest of the states lies in shells that aren't named, such as most elements' outer s, or in no orbital, as between the atoms. Most metals' empty p shells aren't projected on, so their neighbours' counts and shares take in part of that weight.", "The empty d shell of Cs isn't projected on, so the other atoms' shares take in part of that weight.", "These states are calculated without spin–orbit coupling, which would split Br 4p, Cs 5p and Tl 6p.", "The remaining notes are on the crystal's structure and ground state.", "The gap of a halide in r²SCAN+rVV10 is typically 25 to 35% too narrow, by our tests."], "structure": {"cell": {"a": 11.157}, "sites": [["Cs", "8c", 0.25, 0.25, 0.25], ["Na", "4a", 0, 0, 0], ["Tl", "4b", 0.5, 0.5, 0.5], ["Br", "24e", 0.2546, 0, 0]], "relaxed_in": "r²SCAN+rVV10", "starting_structure": "a calculated one from the Materials Project"}, "values": {"filled_shells": {"Cs 5p": {"electrons_per_atom": 6.0, "centre_eV": -6.49, "lower_mark_eV": -6.5, "upper_mark_eV": -6.4}, "Tl 6s": {"electrons_per_atom": 1.1, "centre_eV": -5.71, "lower_mark_eV": -11.2, "upper_mark_eV": -5.3}, "Tl 6p": {"electrons_per_atom": 1.4, "centre_eV": null, "lower_mark_eV": null, "upper_mark_eV": -2.0}, "Br 4p": {"electrons_per_atom": 5.5, "centre_eV": -1.02, "lower_mark_eV": -2.7, "upper_mark_eV": -0.3}}, "shares_within_0.3_eV_of_the_valence_band_top_percent": {"Br 4p": 99, "the rest": 1}, "shares_within_0.3_eV_of_the_conduction_band_bottom_percent": {"Br 4p": 41, "Tl 6s": 40, "the rest": 19}, "shares_of_the_highest_filled_state_percent": {"Br 4p": 100}, "shares_of_the_lowest_empty_state_percent": {"Tl 6s": 41, "Br 4p": 36, "the rest": 23}}, "ground_state": {"method": "r²SCAN+rVV10", "program": "our DFT code", "energy_above_hull_meV_per_atom": 9, "magnetic_order": "none"}, "notes_on_the_results": {"notes": ["Part of Tl 6p lies far down, among the s bands, which pull its lower mark down to −13.4 eV, and can pull its centre too, which comes out at −6.11 eV, so neither is given as a value.", "The highest energy at which Cs 5p holds most of the states is −6.43 eV, and the next band begins 0.75 eV above that."]}, "run_times": {"this_property": ["Our DFT code, r²SCAN+rVV10 single point with density of states (10 atoms, 4×4×4 k-mesh, 9×9×9 k-mesh for the density of states): 10 s on 16 vCPUs (AMD EPYC)."]}}